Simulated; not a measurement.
{"material": "Hf₂Si on α-Ga₂O₃(0001)", "family": "contacts to zinc oxide and gallium oxide", "design": {"semiconductor": "alpha-Ga2O3", "face": "(0001)", "contact": "Hf2Si"}, "name": "Hf₂Si on α-Ga₂O₃(0001)", "semiconductor": "alpha-Ga2O3", "semiconductor_face": "(0001)", "contact": "Hf2Si", "contact_structure": "CuAl₂ type", "contact_space_group": "I4/mcm", "spin": "none, so any magnetic order is left out", "terminating_element": null, "segregated_element": null, "method": "Periodic cells of alternating semiconductor and contact, each with two interfaces and its own orientation of the contact, which takes the strain. The learned potential PET-MAD chose each cell's endings and arrangement. Our DFT code then relaxed all but the semiconductor's middle in r²SCAN (PAW, 480 eV). A barrier joins r²SCAN's Fermi level to the bulk's HSE06 band edges through the electrostatic potential in that middle, with spin–orbit coupling in the valence edge. It and the interface energy are means of the cell's two interfaces. The interface energy is against the bulk semiconductor and the strained contact, whose strain energy is the learned potential's, at the chemical potentials given, which are in the middle of any range that is left free, and against the pure element for any added atoms. That with no reservoir has each cell at the potentials that favour it least, of those that the two crystals allow. A relaxation has settled once its forces are under 0.12 eV/Å and the next step promises under 0.03 eV, or once they are under 0.35 eV/Å and two steps have gained under 0.03 eV.", "check_against_measurements": {"summary": "This method failed its comparison with measurements on such contacts. Against published electron barriers of 28 contacts on ZnO and β-Ga₂O₃, it was 0.57 eV off (root mean square), and 0.28 eV too low on average. The difference between two contacts was 0.75 eV off, which is worse than the 0.25 eV of predicting none, as it makes barriers vary with the metal far more than measured ones do. Compounds and interface energies are unchecked. That comparison came before the search was made to favour stoichiometric faces, and a rerun of most of its cases was still worse than predicting none. The calculated gaps of ZnO and β-Ga₂O₃ are only 2.50 and 4.19 eV, against a measured 3.35 (as quoted in Allen's thesis, University of Canterbury, 2008) and 4.88 (as quoted by Mock et al., Physical Review B 96, 245205, 2017), so hole barriers are probably too low. So these values are this method's, and aren't known to be a real contact's.", "properties": {}}, "notes": ["every interface is clean and at 0 K; the search lets the outer 3 to 4 Å of each crystal mix, which for a reactive metal can take up most or all of the contact, as that may be only 11 Å thick", "the search is short and can miss the lowest arrangement, and the barriers have no image lowering or band bending", "the k-mesh is shifted to leave out the zone's centre, so states at a band's very edge aren't sampled; a negative barrier means that the Fermi level lies in the band, and its size is rough", "VASP supplied the band edges' small steps from the k-mesh to the true extrema, and the spin–orbit shift", "in choosing the cells, any more or less O than a stoichiometric face has was priced at whichever end of the semiconductor's range of chemical potentials favours it least"], "caution": "Some of these results are doubtful; see the notes after them.", "electron_barrier_eV": -0.43, "hole_barrier_eV": 5.05, "hse06_band_gap_eV": 4.62, "interface_energy_J_per_m2": -4.03, "interface_energy_with_no_reservoir_J_per_m2": -0.16, "values_are": "means over the cells", "cells_without_a_result": 0, "barrier_standard_error_eV": 0.29, "barrier_standard_error_is": "from the difference between a cell's two interfaces", "chemical_potentials_against_the_elements_eV": {"Ga": -2.59, "O": -1.72, "Hf": -0.59, "Si": -1.18}, "cells": [{"contact_face": "(110)", "contact_strains_percent": [-3.6, -6.9], "area_angstrom2": 43.0, "formula": "Ga36Hf22O64Si8", "electron_barrier_eV": -0.43, "hole_barrier_eV": 5.05, "interface_energy_J_per_m2": -4.03, "rough_electron_barriers_at_the_semiconductors_upper_and_lower_faces_from_the_field_in_its_middle_eV": [-0.71, -0.14], "k_mesh": [6, 4, 1], "largest_force_eV_per_angstrom": 0.05, "relaxation_settled": true, "thickest_mixed_layer_angstrom": 2.1, "contact_atoms": 30, "contact_atoms_over_3.6_angstrom_from_the_semiconductors": 12, "structure_from_the_learned_potential": {"lattice_angstrom": [[4.984, 0.0, 0.0], [0.0, 8.633, 0.0], [-2.148, 1.446, 35.132]], "species": ["Hf", "Hf", "Hf", "Hf", "O", "O", "Hf", "Hf", "Hf", "O", "O", "O", "O", "O", "O", "Ga", "Ga", "Ga", "Ga", "O", "O", "O", "O", "O", "O", "Ga", "Ga", "Ga", "Ga", "O", "O", "O", "O", "O", "O", "Ga", "Ga", "Ga", "Ga", "O", "O", "O", "O", "O", "O", "Ga", "Ga", "Ga", "Ga", "O", "O", "O", "O", "O", "O", "Ga", "Ga", "Ga", "Ga", "O", "O", "O", "O", "O", "O", "Ga", "Ga", "Ga", "Ga", "O", "O", "O", "O", "O", "O", "Ga", "Ga", "Ga", "Ga", "O", "O", "O", "O", "O", "O", "Ga", "Ga", "Ga", "Ga", "O", "O", "O", "O", "O", "Ga", "O", "Ga", "Ga", "O", "O", "Hf", "Ga", "O", "O", "O", "Hf", "O", "Hf", "O", "O", "Hf", "Hf", "Hf", "Hf", "Si", "Si", "Si", "Si", "Hf", "Hf", "Hf", "Hf", "Hf", "Hf", "Hf", "Hf", "Si", "Si", "Si", "Si"], "cartesian_positions_angstrom": [[2.669, 7.182, -12.973], [0.139, 2.852, -12.84], [0.333, 8.535, -11.751], [2.292, 4.417, -11.536], [1.237, 6.584, -11.51], [3.575, 7.756, -11.068], [2.718, 1.213, -11.096], [4.599, 5.901, -10.576], [0.045, 2.803, -9.891], [1.149, 0.266, -9.876], [1.156, 4.736, -9.722], [3.654, 4.323, -9.498], [3.837, 1.261, -9.072], [1.738, 2.512, -8.863], [4.518, 6.82, -8.796], [0.012, 8.577, -8.303], [2.296, 4.224, -8.2], [2.546, 1.431, -7.541], [4.845, 5.844, -7.26], [0.83, 4.312, -6.9], [0.737, 1.245, -6.832], [3.441, 8.567, -6.825], [3.07, 5.584, -6.804], [3.248, 3.021, -6.771], [0.798, 7.355, -6.716], [-0.009, 2.833, -5.921], [2.477, 7.213, -5.863], [4.991, 0.003, -5.352], [2.515, 4.304, -5.289], [1.737, 8.514, -4.503], [4.219, 1.561, -4.545], [1.509, 2.864, -4.573], [4.252, 4.199, -4.545], [1.718, 5.862, -4.53], [4.013, 7.167, -4.566], [2.492, 1.439, -3.657], [0.0, 5.755, -3.657], [0.0, 2.878, -3.064], [2.492, 7.194, -3.064], [0.757, 4.445, -2.24], [3.249, 2.75, -2.24], [0.979, 1.439, -2.24], [3.249, 0.128, -2.24], [0.757, 7.066, -2.24], [3.471, 5.755, -2.24], [2.492, 4.316, -1.417], [0.0, 0.0, -1.417], [2.492, 1.439, -0.823], [0.0, 5.755, -0.823], [4.228, 1.311, 0.0], [1.736, 3.006, 0.0], [4.005, 4.316, 0.0], [1.736, 5.627, 0.0], [4.228, 7.322, 0.0], [1.513, 8.633, 0.0], [0.0, 2.878, 0.823], [2.492, 7.194, 0.823], [2.492, 4.316, 1.417], [4.984, 8.633, 1.417], [3.249, 5.884, 2.24], [0.757, 4.188, 2.24], [3.471, 2.878, 2.24], [0.757, 1.567, 2.24], [3.249, 8.505, 2.24], [0.979, 7.194, 2.24], [0.0, 5.755, 3.064], [2.492, 1.439, 3.064], [0.0, 2.878, 3.657], [2.492, 7.194, 3.657], [1.725, 2.779, 4.56], [4.245, 4.423, 4.587], [1.518, 5.743, 4.529], [4.207, 7.036, 4.516], [1.734, 0.139, 4.498], [4.006, 1.458, 4.508], [2.499, 4.339, 5.344], [4.976, 8.617, 5.239], [-0.002, 5.741, 5.915], [2.485, 1.452, 5.868], [0.814, 7.274, 6.686], [3.509, 0.039, 6.685], [0.771, 1.34, 6.759], [3.206, 2.981, 6.854], [3.222, 5.583, 6.862], [0.95, 4.342, 6.941], [2.575, 7.252, 7.528], [4.954, 2.849, 7.541], [0.051, 8.618, 8.028], [2.458, 4.21, 8.253], [4.067, 7.235, 8.84], [1.69, 8.323, 8.855], [4.221, 1.498, 9.061], [4.232, 4.191, 9.147], [1.536, 2.72, 9.246], [0.009, 5.903, 9.606], [1.807, 5.437, 9.654], [2.516, 1.083, 9.753], [4.899, 2.775, 10.363], [4.424, 6.054, 11.365], [3.407, 3.212, 11.561], [2.663, 5.094, 11.552], [1.591, 0.248, 11.817], [0.38, 1.725, 11.858], [1.816, 7.058, 12.296], [1.044, 4.379, 12.638], [3.685, 1.681, 13.068], [4.523, 8.3, 13.358], [0.278, 6.146, 13.408], [3.319, 5.469, 13.564], [1.939, 0.762, 13.75], [0.927, 2.931, 14.102], [2.859, 7.439, 14.291], [3.091, 4.347, 15.354], [0.509, 0.051, 15.36], [1.724, 6.483, 16.399], [4.288, 2.147, 16.298], [4.272, 6.51, 16.403], [1.827, 2.162, 16.476], [3.03, 8.636, 17.358], [0.524, 4.318, 17.303], [2.995, 5.724, 18.797], [0.53, 1.423, 18.799], [0.527, 7.24, 18.794], [3.047, 2.941, 18.785], [0.539, 4.352, 20.245], [3.0, 8.665, 20.213], [4.224, 6.465, 21.118], [1.777, 2.194, 21.205], [1.785, 6.505, 21.332], [4.317, 2.194, 21.192]]}, "structure_relaxed_in_r2scan": {"lattice_angstrom": [[4.984, 0.0, 0.0], [0.0, 8.633, 0.0], [-2.145, 1.484, 35.206]], "species": ["Hf", "Hf", "Hf", "Hf", "O", "O", "Hf", "Hf", "Hf", "O", "O", "O", "O", "O", "O", "Ga", "Ga", "Ga", "Ga", "O", "O", "O", "O", "O", "O", "Ga", "Ga", "Ga", "Ga", "O", "O", "O", "O", "O", "O", "Ga", "Ga", "Ga", "Ga", "O", "O", "O", "O", "O", "O", "Ga", "Ga", "Ga", "Ga", "O", "O", "O", "O", "O", "O", "Ga", "Ga", "Ga", "Ga", "O", "O", "O", "O", "O", "O", "Ga", "Ga", "Ga", "Ga", "O", "O", "O", "O", "O", "O", "Ga", "Ga", "Ga", "Ga", "O", "O", "O", "O", "O", "O", "Ga", "Ga", "Ga", "Ga", "O", "O", "O", "O", "O", "Ga", "O", "Ga", "Ga", "O", "O", "Hf", "Ga", "O", "O", "O", "Hf", "O", "Hf", "O", "O", "Hf", "Hf", "Hf", "Hf", "Si", "Si", "Si", "Si", "Hf", "Hf", "Hf", "Hf", "Hf", "Hf", "Hf", "Hf", "Si", "Si", "Si", "Si"], "cartesian_positions_angstrom": [[2.668, 7.182, -12.98], [0.158, 2.843, -12.897], [0.329, 8.532, -11.833], [2.241, 4.461, -11.486], [1.264, 6.549, -11.466], [3.604, 7.739, -11.073], [2.692, 1.205, -11.301], [4.601, 5.91, -10.604], [0.057, 2.766, -9.923], [1.105, 0.411, -9.907], [1.1, 4.73, -9.654], [3.579, 4.279, -9.604], [3.767, 1.282, -9.058], [1.596, 2.565, -8.663], [4.524, 6.824, -8.787], [-0.021, 8.606, -8.392], [2.293, 4.236, -8.203], [2.538, 1.437, -7.54], [4.88, 5.858, -7.269], [0.869, 4.359, -6.78], [0.731, 1.227, -6.751], [3.434, 8.582, -6.786], [3.108, 5.593, -6.78], [3.269, 3.022, -6.73], [0.807, 7.349, -6.678], [0.004, 2.831, -5.922], [2.486, 7.217, -5.861], [4.995, 0.007, -5.366], [2.512, 4.307, -5.305], [1.736, 8.505, -4.461], [4.225, 1.562, -4.499], [1.51, 2.872, -4.53], [4.237, 4.197, -4.495], [1.738, 5.864, -4.481], [4.016, 7.18, -4.528], [2.492, 1.439, -3.657], [0.0, 5.755, -3.657], [0.0, 2.878, -3.064], [2.492, 7.194, -3.064], [0.757, 4.445, -2.24], [3.249, 2.75, -2.24], [0.979, 1.439, -2.24], [3.249, 0.128, -2.24], [0.757, 7.066, -2.24], [3.471, 5.755, -2.24], [2.492, 4.316, -1.417], [0.0, 0.0, -1.417], [2.492, 1.439, -0.823], [0.0, 5.755, -0.823], [4.228, 1.311, 0.0], [1.736, 3.006, 0.0], [4.005, 4.316, 0.0], [1.736, 5.627, 0.0], [4.228, 7.322, 0.0], [1.513, 8.633, 0.0], [0.0, 2.878, 0.823], [2.492, 7.194, 0.823], [2.492, 4.316, 1.417], [4.984, 8.633, 1.417], [3.249, 5.884, 2.24], [0.757, 4.188, 2.24], [3.471, 2.878, 2.24], [0.757, 1.567, 2.24], [3.249, 8.505, 2.24], [0.979, 7.194, 2.24], [0.0, 5.755, 3.064], [2.492, 1.439, 3.064], [0.0, 2.878, 3.657], [2.492, 7.194, 3.657], [1.733, 2.77, 4.529], [4.238, 4.428, 4.547], [1.516, 5.735, 4.492], [4.213, 7.042, 4.482], [1.735, 0.143, 4.468], [4.006, 1.449, 4.48], [2.496, 4.333, 5.355], [4.983, 8.614, 5.249], [-0.002, 5.735, 5.917], [2.488, 1.45, 5.881], [0.814, 7.282, 6.643], [3.5, 0.025, 6.668], [0.757, 1.326, 6.732], [3.225, 2.975, 6.83], [3.224, 5.578, 6.815], [0.972, 4.328, 6.889], [2.572, 7.232, 7.523], [4.975, 2.849, 7.56], [0.032, 8.612, 8.035], [2.461, 4.198, 8.272], [4.075, 7.194, 8.8], [1.679, 8.302, 8.822], [4.192, 1.468, 9.069], [4.249, 4.17, 9.102], [1.503, 2.69, 9.164], [0.012, 5.889, 9.644], [1.81, 5.402, 9.678], [2.478, 1.06, 9.754], [4.882, 2.766, 10.365], [4.408, 6.071, 11.37], [3.396, 3.197, 11.545], [2.671, 5.087, 11.611], [1.616, 0.247, 11.85], [0.398, 1.721, 11.838], [1.805, 7.058, 12.33], [1.032, 4.4, 12.646], [3.727, 1.682, 13.11], [4.519, 8.315, 13.393], [0.29, 6.138, 13.492], [3.323, 5.478, 13.597], [1.934, 0.787, 13.75], [0.954, 2.945, 14.096], [2.859, 7.467, 14.324], [3.062, 4.374, 15.398], [0.503, 0.075, 15.375], [1.721, 6.508, 16.431], [4.276, 2.18, 16.296], [4.27, 6.544, 16.427], [1.81, 2.201, 16.512], [3.016, 8.666, 17.398], [0.5, 4.348, 17.336], [3.0, 5.766, 18.839], [0.529, 1.477, 18.83], [0.535, 7.254, 18.827], [3.049, 2.97, 18.812], [0.549, 4.397, 20.29], [3.011, 8.698, 20.244], [4.231, 6.503, 21.174], [1.771, 2.216, 21.227], [1.774, 6.548, 21.374], [4.332, 2.233, 21.216]]}}], "notes_on_the_results": {"notes": ["in cell 1 one or more of the contact's atoms have at least four O neighbours, as in their oxide, which the mixed layer's thickness can miss; the barrier is that of this reacted interface", "in cell 1 the two interfaces together hold much more O than the semiconductor's formula gives, as the search could add and remove atoms; a real contact with less O to draw on could have another barrier", "at electron barriers under 0.27 eV the Fermi level is inside r²SCAN's own conduction band, whose electrons may hold the barrier up", "in its cell the two crystals have mixed, so the interface isn't abrupt: the barrier there is that of the mixed layer found, and not of the contact's own crystal and face, and the interface energy includes the heat of that reaction, as far as this thin cell and short search let it go", "the search could add or remove atoms at the chemical potentials given, as if from a reservoir, and the interface energy includes what that gained; had the two crystals been their only source, with pure elements left over, the same cells would give −0.16 J/m², or less if those elements reacted in turn"]}, "run_times": ["structure search with the learned potential PET-MAD, 2 runs (130 to 140 atoms): 503 to 699 s each on 16 vCPUs (AMD EPYC).", "r²SCAN relaxation in our DFT code (130 atoms): 263 s on 16 vCPUs (AMD EPYC).", "r²SCAN single point in our DFT code (130 atoms): 1,404 s on 16 vCPUs (Intel Xeon)."]}